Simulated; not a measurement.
{"formula": "Ag3ZnGa7", "space_group": "C2/m", "property": "electric field gradients and quadrupole couplings", "method": {"name": "r²SCAN", "program": "dft", "known_error": "In our tests on 74 crystals, 83 quadrupole couplings of various elements lay typically 10% from the measured ones, and within 25% four times in five, though small ones can be far off."}, "notes": ["The gradients are for atoms at rest. Vzz is the tensor's principal value of largest size. A coupling is the size of eQVzz/h, for the isotope's tabulated quadrupole moment Q (Stone, IAEA, INDC(NDS)-0833, 2021). A site's number counts its element's sites in the structure's order."], "caution": "Some of these results are doubtful; see the notes after them.", "values": {"sites": {"Ag1": {"Vzz_1e21_V_per_m2": 3.71, "asymmetry": 0.43}, "Ag2": {"Vzz_1e21_V_per_m2": 2.0, "asymmetry": 0.75}, "Zn": {"Vzz_1e21_V_per_m2": -3.67, "asymmetry": 0.56, "isotope": "67Zn", "quadrupole_coupling_size_MHz": 10.8, "highest_NQR_line_MHz": 3.08}, "Ga1": {"Vzz_1e21_V_per_m2": 6.4, "asymmetry": 0.63, "Vzz_axis": "along a", "isotope": "69Ga", "quadrupole_coupling_size_MHz": 26.5, "highest_NQR_line_MHz": 14.1}, "Ga2": {"Vzz_1e21_V_per_m2": 5.3, "asymmetry": 0.79, "Vzz_axis": "at 80° to its shortest bond (to Zn)", "isotope": "69Ga", "quadrupole_coupling_size_MHz": 21.9, "highest_NQR_line_MHz": 12.0}, "Ga3": {"Vzz_1e21_V_per_m2": 4.1, "asymmetry": 0.65, "Vzz_axis": "at 79° to its shortest bond (to Ga)", "isotope": "69Ga", "quadrupole_coupling_size_MHz": 16.9, "highest_NQR_line_MHz": 9.04}}}, "structure": {"cell": {"a": 9.859, "b": 8.408, "c": 5.513, "beta": 117.82}, "sites": [["Ag", "2a", 0, 0, 0], ["Ag", "4h", 0, 0.1698, 0.5], ["Zn", "2b", 0, 0.5, 0], ["Ga", "2d", 0, 0.5, 0.5], ["Ga", "4i", 0.2447, 0, 0.9629], ["Ga", "8j", 0.1843, 0.2484, 0.2377]], "relaxed_in": "r²SCAN", "starting_structure": "a calculated one from the Alexandria database"}, "ground_state": {"method": "r²SCAN", "program": "dft", "energy_above_hull_meV_per_atom": 123, "magnetic_order": "none"}, "notes_on_the_results": {"notes": ["By Löwdin's projections, Ga1's p orbital along the axis of Vzz holds 0.51 electrons, and the two across it 0.71 each on average; Ga2's p orbital along the axis of Vzz holds 0.76 electrons, and the two across it 0.83 each on average; Ga3's p orbital along the axis of Vzz holds 0.67 electrons, and the two across it 0.75 each on average. These counts move charge from anions to cations, so they compare only between sites with like neighbours, and to about 0.03 electron. In our tests such counts followed large changes of a gradient, but not always those of about 10%.", "At Ag1, Ag2 and Zn, a coarser mesh of k-points may change the gradient by up to a quarter, or by 0.04 × 10²¹ V/m² where it is small."]}, "run_times": {"this_property": ["r²SCAN single point with electric field gradients, 2 runs (11 atoms): 13 s (1,008 k-points) and 15 s (432 k-points) on 16 vCPUs.", "r²SCAN single point (11 atoms, 432 k-points): 11 s on 16 vCPUs (AMD EPYC).", "Together these used 10 vCPU-minutes."]}}